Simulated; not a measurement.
{"formula": "C5H7N3O2S", "space_group": "P2_1/c", "property": "refractive index and optical absorption", "method": {"name": "r²SCAN+rVV10 by independent particles, moved to HSE06's gap, without excitons, local fields, phonons or spin–orbit coupling", "program": "dft", "known_error": "In our tests on three crystals of molecules or rare-gas atoms the refractive index was 6 to 9% too high, partly because their relaxed cells are denser than the measured ones."}, "notes": ["The onsets rest on HSE06's gap, which is too narrow in such crystals, and leave out excitons, which lower a real edge and so take back much of that error, or reverse it. In our two tests, that gap lay 0.3 and 0.4 eV above the measured edge of absorption.", "The remaining notes are on the crystal's structure and ground state.", "In a crystal of molecules, the gap in r²SCAN+rVV10 was typically 35 to 45% narrower than by G₀W₀ in our tests."], "values": {"refractive_index_at_long_wavelengths": 1.74, "electronic_permittivity": 3.04, "refractive_index_at_589_nm": 1.78, "refractive_index_at_589_nm_by_polarisation": {"at 29° from a": 1.76, "along b": 1.76, "at 39° from c": 1.81}, "birefringence_at_long_wavelengths": 0.058, "birefringence_at_589_nm": 0.054, "abbe_number": 29, "onset_of_direct_absorption_at_1_per_μm_eV": 4.77, "onset_above_band_gap_eV": 0.12, "onset_of_direct_absorption_at_10_per_μm_eV": 4.99, "direct_absorption_at_589_nm_per_μm": 0, "efficiency_of_an_ideal_solar_cell_0.5_μm_thick_by_direct_absorption_percent": 0.0}, "structure": {"cell": {"a": 5.137, "b": 8.934, "c": 15.578, "beta": 100.07}, "sites": [["C", "4e", -0.0052, 0.1589, 0.1923], ["C", "4e", 0.1306, 0.7384, 0.5999], ["C", "4e", 0.1606, 0.611, 0.2383], ["C", "4e", 0.1755, 0.0861, 0.3968], ["C", "4e", 0.3588, 0.6392, 0.6278], ["H", "4e", 0.0416, 0.6512, 0.4325], ["H", "4e", 0.1813, 0.4891, 0.24], ["H", "4e", 0.3263, 0.5698, 0.6827], ["H", "4e", 0.346, 0.1282, 0.5281], ["H", "4e", 0.3588, 0.6589, 0.254], ["H", "4e", 0.3889, 0.5676, 0.5739], ["H", "4e", 0.5376, 0.704, 0.6507], ["O", "4e", 0.1172, 0.6028, 0.3836], ["O", "4e", 0.1926, 0.236, 0.2045], ["N", "4e", 0.0185, 0.2376, 0.9773], ["N", "4e", 0.0414, 0.6553, 0.1513], ["N", "4e", 0.2044, 0.1544, 0.4745], ["S", "4e", 0.3615, 0.5477, 0.8626]], "relaxed_in": "r²SCAN+rVV10", "starting_structure": "a measured one from the Crystallography Open Database"}, "ground_state": {"method": "r²SCAN+rVV10", "program": "dft", "energy_above_hull_meV_per_atom": 177, "magnetic_order": "none"}, "notes_on_the_results": {"notes": ["Every transition is moved up by 0.85 eV, which makes the least direct gap 4.65 eV, as in HSE06. That is also its band gap.", "The transition across r²SCAN+rVV10's least direct gap, at Γ, is forbidden or nearly so: its Kane energy 2|p|²/m is under 0.01 eV. The first transition at that point whose mean Kane energy is 1 eV or more lies 0.41 eV higher.", "Some polarisation reaches 1 per μm at 4.73 eV, and at 4.87 eV all of them do, a spread of 0.14 eV. The first polarisation lies at 25° from c and the last at 31° from a, 86° apart.", "Up to 12 eV, the mean ε₂, smoothed by 0.1 eV, has peaks of 4.4 at 5.1 eV and 3.2 at 8.3 eV.", "The remaining notes are on the crystal's structure and ground state.", "Its volume ends 7% smaller than in the measured structure from which it began. The calculation leaves out thermal and zero-point expansion."]}, "run_times": {"this_property": ["HSE06 single point with band energies (72 atoms, 18 k-points, bands at 6 k-points): 51 s on 32 vCPUs (Intel Xeon).", "r²SCAN+rVV10 single point with independent-particle optics (72 atoms, 30 k-points, 292 bands, k·p interpolation between the k-points): 1.7 min on 16 vCPUs (Intel Xeon).", "r²SCAN+rVV10 single point with independent-particle optics (72 atoms, 30 k-points, 1 k-point for the optics, 108 empty bands): 57 s on 16 vCPUs (Intel Xeon).", "Together these used 69 vCPU-minutes."]}}